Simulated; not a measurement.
{"formula": "LiTa3O8", "space_group": "C2/c", "property": "elastic stiffness", "method": {"name": "r²SCAN, from the stresses under strains of about 1% with the atoms relaxed, at 0 K", "program": "dft", "known_error": "In our tests of r²SCAN on semiconductors and insulators without moments, the bulk modulus was typically 6% from the measured one (167 crystals), and the shear modulus 4%, mostly too high (57)."}, "notes": ["The constants are the independent ones, in Voigt's notation, with x along a and y in the plane of a and b.", "The first three moduli are a polycrystal's, as Hill's means of Reuss's and Voigt's bounds, and they give the sound speeds and the Debye temperature. The hydrostatic bulk modulus is a single crystal's, in the limit of zero pressure. The minimum conductivity is Cahill's estimate of what vibrations alone would carry in the same solid fully disordered, at high temperature, and isn't the crystal's.", "An elastically stable crystal can still have unstable vibrations.", "The values leave out spin–orbit coupling.", "The remaining notes are on the crystal's structure and ground state.", "In a wide-gap oxide of Ti, V, Nb, Ta, Mo or W, the gap in r²SCAN is typically 0 to 15% below the measured edge of absorption, by our tests."], "caution": "The crystal's structure or ground state is in some doubt; see the notes after the results.", "structure": {"cell": {"a": 9.429, "b": 11.565, "c": 5.045, "beta": 90.94}, "sites": [["Li", "4e", 0, 0.1572, 0.25], ["Ta", "4e", 0, 0.6692, 0.25], ["Ta", "8f", 0.2406, 0.0868, 0.7463], ["O", "8f", 0.1166, 0.3219, 0.0754], ["O", "8f", 0.1167, 0.197, 0.6048], ["O", "8f", 0.1325, 0.4366, 0.5818], ["O", "8f", 0.1461, 0.0491, 0.064]], "relaxed_in": "r²SCAN", "starting_structure": "a measured one from the Crystallography Open Database"}, "values": {"bulk_modulus_GPa": 120, "shear_modulus_GPa": 69.2, "young_modulus_GPa": 174, "poisson_ratio": 0.26, "elastically_stable": true, "elastic_constants_GPa": {"C11": 202, "C12": 81.7, "C13": 83.1, "C22": 195, "C23": 65.6, "C33": 228, "C44": 73.5, "C55": 77.9, "C66": 66.5, "C15": 9.7, "C25": 9.2, "C35": 10.5, "C46": 8.8}, "density_g_per_cm3": 8.19, "hydrostatic_bulk_modulus_GPa": 119, "bulk_modulus_bounds_GPa": [119, 121], "shear_modulus_bounds_GPa": [68.4, 69.9], "universal_anisotropy_index": 0.12, "bulk_over_shear_modulus": 1.73, "young_moduli_along_x_y_z_GPa": [152, 157, 188], "linear_compressibilities_along_x_y_z_per_TPa": [2.66, 3.21, 2.54], "longitudinal_sound_speed_km_per_s": 5.09, "transverse_sound_speed_km_per_s": 2.91, "mean_sound_speed_km_per_s": 3.23, "debye_temperature_K": 427, "minimum_lattice_thermal_conductivity_W_per_m_K": 1.2}, "ground_state": {"method": "r²SCAN", "program": "dft", "energy_above_hull_meV_per_atom": 0, "magnetic_order": "none"}, "notes_on_the_results": {"notes": ["The remaining notes are on the crystal's structure and ground state.", "The crystal's relaxation moved far from the starting structure.", "Learned potentials relaxed some other structures of this formula and put them higher, and DFT didn't calculate them, so one may still be lower."]}, "run_times": {"this_property": ["r²SCAN relaxation in a fixed cell for the elastic constants, 9 runs (24 atoms, 72 k-points): from 6 s (1 step) to 1.8 min (12 steps) on 16 vCPUs, summing to 7.2 min."]}}